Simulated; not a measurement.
{"formula": "BaCeSe4", "space_group": "C2/m", "property": "Bader charges", "method": {"name": "r²SCAN+rVV10, with Bader's analysis of the density", "program": "our DFT code", "known_error": "In our tests on over 100 crystals, our DFT code's and VASP's mean charges of an element differed by 0.01 e in the median, and by about 0.3 e at most, in perchlorates, where our DFT code's match a calculation with all the electrons."}, "notes": ["Sites are numbered by element in the order of the structure's list, and are given only where an element's atoms differ by 0.05 e or more.", "A Bader charge is not an oxidation state: in a salt it's usually smaller, and in an alloy it also counts how the atoms share the space.", "Our own script averages the atoms' charges, and gives any maximum of the density on a bond between two like atoms of a non-metal or metalloid to those atoms.", "Electrons between the atoms, as in an electride, count as an atom's unless the density has a maximum there.", "The remaining notes are on the crystal's structure and ground state.", "r²SCAN leaves the 4f electron of trivalent Ce at the Fermi level, which can make an insulator a metal. A partly filled 4f shell has several states in r²SCAN, and a calculation can end in one that is up to 0.1 eV per atom above the lowest."], "caution": "The crystal's structure or ground state is in some doubt; see the notes after the results.", "values": {"mean_charges_e": {"Ba": 1.44, "Ce": 1.83, "Se": -0.82}, "charges_of_unlike_sites_e": {"Se1": -0.59, "Se2": -1.2, "Se3": -0.75}, "mean_basin_volumes_Å3": {"Ba": 26.6, "Ce": 19.2, "Se": 30.8}}, "structure": {"cell": {"a": 15.477, "b": 5.745, "c": 9.972, "beta": 130.28}, "sites": [["Ba", "4i", 0.1029, 0, 0.4042], ["Ce", "4i", 0.3627, 0, 0.9961], ["Se", "4i", 0.0889, 0, 0.0341], ["Se", "4i", 0.3883, 0, 0.728], ["Se", "8j", 0.1441, 0.2538, 0.7454]], "relaxed_in": "r²SCAN+rVV10", "starting_structure": "a calculated one, made by putting other elements into a structure from the Materials Project or the Crystallography Open Database and relaxing it with the learned potential PET-OMat"}, "ground_state": {"method": "r²SCAN+rVV10", "program": "our DFT code", "energy_above_hull_meV_per_atom": 0, "magnetic_order": "antiferromagnetic"}, "notes_on_the_results": {"notes": ["The remaining notes are on the crystal's structure and ground state.", "Only some starts reach its moments, and DFT often gives such a metal moments that the real one lacks, so this one's may not be real.", "Against the structure on which the magnetic orders were first compared, the lowest one's relaxation strains the crystal by up to 1.3% and shifts atoms by up to 0.04 Å."]}, "run_times": {"this_property": ["Our DFT code, r²SCAN+rVV10 single point with Bader charges (24 atoms, 150 k-points, spin-polarised): 5.6 min on 16 vCPUs (AMD EPYC)."]}}